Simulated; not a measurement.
{"step": "Ir(MeCp)(cod)* + O* → Ir(cyclo[CCH2CH2CHCHCH2CH2CH])(MeCp)* + OH*", "covered_by": "O*, 8 in the cell, or 5.0 a nm²", "abbreviations": {"MeCp": "methylcyclopentadienyl, C6H7", "cod": "1,5-cyclooctadiene, C8H12"}, "face": "Ir(111)", "about": "Part of a network of reactions for the thermal atomic layer deposition of Ir on itself. The slab was cut from the crystal at rev-vdW-DF2's lattice (a = 3.859 Å), and is 11.1 Å thick, with its lowest 67% of atoms held. In rev-vdW-DF2's tests of this slab with Cl, CO and an adatom, a finer k-mesh than the energies' moved an energy of adsorption by up to 0.02 eV (1.0%), a wider cell (where the site was the same) by 0.05 eV (2.3%), and more held layers by 0.06 eV (2.9%), where the percentages are of those energies' mean size.", "method": "Plane-wave PAW DFT in our DFT code. rev-vdW-DF2 made the structures and vibrations, from starts that learned potentials proposed, and r²SCAN+rVV10, optB88-vdW and RPBE are single points on those structures. optB88-vdW is close kin to rev-vdW-DF2, so their agreement shows little. RPBE has no dispersion, so it binds large fragments too weakly, to the slab and to each other. A star marks what is adsorbed. Energies are electronic, with no zero-point energy unless they say so. PET-MAD ran with D3 dispersion. The slab is Ir150, with its lowest 100 atoms held, in a cell of 1.61 nm² by 32.5 Å, with a dipole correction. Its k-mesh is 2×2 shifted for structures and 3×3 shifted for energies, which are extrapolated from a Gaussian smearing of 0.2 eV. Each energy had a search for lower electronic states. rev-vdW-DF2's also tested for a magnet, and the other methods have spin only where it found one. In a bond or a structure the slab's atoms are marked (s) and the layer's (l), and z is from the slab's highest atom under the layer alone. Atoms count as bonded within 1.22 times the sum of their covalent radii plus 0.1 Å, and hollows of different stacking aren't told apart. Wavenumbers are with the slab held still, so by the reduced mass the stretch of a bond to one of its atoms is too low, by up to about half where that atom is much the lighter. The layer is held still too, so the stretch of a heavy atom's bond to one of its light atoms can be several times too low. The layer's copies are spectators, and whatever the equation names is added to them. Every structure has that same count, which stay whole on the slab but are arranged anew, and its energy is taken against the layer alone, as its own search arranged it, which needn't be the lowest way. What is added can squeeze the spectators into the rest of a small cell, which can cost more than on a wide face at this coverage. Only a metal atom that is added, bare or in a complex, may bond to spectators, and not if one of its ligands is their like. Any other bond to one counts as another species, and so as another step. Whether such a layer would form, or last at a process's temperature, isn't tested here. Each reactant and product is at its lowest found, in a cell of its own with the whole layer. But Ir(MeCp)(cod)* was sought by landing the free molecule, so a lower form may lie behind a barrier. A path may pass through such a form, and the values still count from the given one.", "the_layer_alone_in_rev-vdW-DF2": {"copies_by_their_bonds": {"O to 3 Ir": 8}}, "search": "The learned potential PET-MAD began 18 scans and 40 guesses with the bonds half made, tried tops in 64 further arrangements of the spectators, and refined the lowest. DFT tried 3 of its lowest paths, and a lower one may exist. Moves between sites, of the spectators too, are taken to be faster than the step.", "known_errors": ["Against 15 barriers of small molecules on Ru, Rh, Ir and NiAl, derived from measurements (three are those of functionals that match molecular beams, one of them RPBE), the mean absolute error was 0.41 eV (46% of the mean size) in rev-vdW-DF2, 0.50 (55%) in r²SCAN+rVV10, 0.35 (39%) in optB88-vdW and 0.16 (18%) in RPBE. On average rev-vdW-DF2 put the 7 from the gas 0.56 eV (77%) too low, the 5 splittings on the surface 0.29 eV (31%) too low and the 3 recombinations 0.28 eV (22%) too high. In rev-vdW-DF2, 29 differences between them of over 0.2 eV (0.87 on average) were 58% off, and 86% had the right sign. So rev-vdW-DF2 missed our pass mark (0.2 eV and 25%, with differences under 50% off and 85% right in sign). RPBE met it. Trends between faces are barely tested. No measured case had a halogen, a precursor or a large ligand, or was on Mo or a silicide.", "In all 26 whole reactions that were checked against tabulated enthalpies (of metal halides, carbonyls and RuO₄), all four methods put the way from the gaseous precursor to the film too far uphill, by a mean 1.6 to 1.9 eV a molecule (47% to 57% of the mean size). Their spread doesn't show this error, and how it's shared among the steps is unknown.", "That check is of clean faces. Among spectators only two values were checked, water's binding among O on Ru and CO's barrier to burning among O on Rh (with 0.44 of a layer, against the measured 0.5), and the mean absolute error was 0.18 eV (20% of the mean size) in rev-vdW-DF2, 0.33 (37%) in r²SCAN+rVV10, 0.18 (21%) in optB88-vdW and 0.27 (30%) in RPBE. These are too few for a pass.", "A lower arrangement may exist. A fragment that is no step's reactant has seldom had such a start.", "Of 161 random states and tops on covered faces, a search twice as long from another seed found one lower by over 0.1 eV for 29 (18%), by 1.12 eV at most, and only a higher one for 25. It found one for 1 of the 2 that had none.", "In 14 random cases with no spin in the narrower cells, VASP's r²SCAN+rVV10 gave the saddles' heights over their two ends within 0.008 eV of this program's on average (1.0% of their mean size), and 0.04 eV at worst."], "outcome": "The top is a saddle that was converged on DFT's forces, with a negative curvature along its mode. DFT relaxations from its two sides gave the structures before and after it. Those could stop at 0.05 eV/Å, so either may be a shelf and no true minimum.", "top_above_the_reactants_eV": {"covered": {"rev-vdW-DF2": 1.09, "r²SCAN+rVV10": 1.02, "optB88-vdW": 1.14, "RPBE": 1.65, "range": "0.63 eV, 51% of their mean size (0.12 eV without RPBE)"}, "clean": {"r²SCAN+rVV10": 1.12, "optB88-vdW": 1.07, "RPBE": 1.4}}, "rise_of_the_top_from_the_clean_face_eV": {"r²SCAN+rVV10": -0.02, "optB88-vdW": 0.11, "RPBE": 0.39, "signs": "too near zero to tell"}, "rates": {"about": "By transition-state theory, at kT/h over the highest in free energy of the top and the two sides, with no tunnelling, diffusion or count of equivalent paths. Where two fragments meet, a constant is per site, and is to be multiplied by both coverages. The adsorbate's atoms vibrate harmonically on a rigid slab, with imaginary modes and those under 50 cm⁻¹ raised to that, which understates the entropy of what is loosely bound. They leave out the layer's own vibrations and the entropy of its arrangements. The products apart have no energy here, so no rise to them is counted.", "°C": [200, 300, 400], "forward": {"rev-vdW-DF2_zero_point_change_to_the_top_eV": -0.18, "rev-vdW-DF2_prefactor_over_the_top_at_300_°C_per_s": "6.1e+12", "log10_rate_constant_per_s": {"rev-vdW-DF2": [3.0, 4.8, 6.1], "r²SCAN+rVV10": [3.8, 5.4, 6.6], "optB88-vdW": [2.6, 4.4, 5.7], "RPBE": [-2.9, -0.1, 1.9], "range": [6.7, 5.5, 4.7], "range_without_RPBE": [1.2, 1.0, 0.9]}}}, "in_rev-vdW-DF2": {"apart": {"Ir(MeCp)(cod)*": "C to 1 Ir", "O*": "O to 3 Ir", "Ir(cyclo[CCH2CH2CHCHCH2CH2CH])(MeCp)*": "Ir to 4 Ir; C to 1 Ir (×5)"}, "along_the_path": {"before": {"eV_against_the_top_on_the_structures_mesh": -0.57, "parting_C25–H26_Å": 1.21, "forming_H26–O35_Å": 2.35, "bonded": "C to 1 Ir; O to 3 Ir"}, "top": {"eV_against_the_top_on_the_structures_mesh": 0.0, "parting_C25–H26_Å": 1.47, "forming_H26–O35_Å": 1.42, "bonded": "H to 1 Ir; C to 1 Ir; O to 2 Ir"}, "after": {"eV_against_the_top_on_the_structures_mesh": -0.49, "parting_C25–H26_Å": 2.2, "forming_H26–O35_Å": 1.02, "bonded": "H to 1 Ir; C to 1 Ir; O to 2 Ir"}}, "at_the_top": {"bonds_to_the_slab_Å": {"H23–Ir(s)": [1.97], "C25–Ir(s)": [2.17], "O35–Ir(s)": [2.05, 2.07]}, "own_bonds_Å": {"Ir1–C6": 2.31, "C2–C6": 1.49, "Ir1–C7": 2.33, "C6–C7": 1.43, "Ir1–C9": 2.29, "C7–C9": 1.43, "Ir1–C11": 2.21, "C9–C11": 1.43, "Ir1–C13": 2.17, "C6–C13": 1.44, "C11–C13": 1.45, "Ir1–C15": 2.13, "Ir1–C17": 2.13, "C15–C17": 1.44, "C17–C19": 1.51, "C19–C22": 1.53, "Ir1–C25": 2.29, "C22–C25": 1.54, "Ir1–H26": 1.96, "Ir1–C27": 2.1, "C25–C27": 1.47, "C27–C29": 1.52, "C15–C32": 1.53, "C29–C32": 1.54}, "bader_charge_e": -0.18, "bader_charges_e": {"Ir1": 0.59, "C2": 0.05, "C6": -0.05, "C7": -0.09, "C9": -0.09, "C11": -0.09, "C13": -0.12, "C15": -0.08, "C17": -0.08, "C19": 0.05, "C22": 0.03, "C25": -0.28, "C27": -0.09, "C29": 0.05, "C32": 0.05, "O35": -0.82}, "work_function_eV": {"the_layer_alone": 6.11, "with_it": 4.43}, "wavenumbers_cm-1": "1180i 30 36 45 53 66 93 115 124 131 171 176 201 209 260 281 287 302 322 329 353 357 368 388 410 484 509 521 541 567 585 599 613 672 687 764 802 808 809 818 831 833 840 876 886 889 898 918 943 959 965 979 989 1002 1004 1017 1027 1035 1044 1077 1124 1136 1162 1177 1195 1198 1208 1217 1234 1265 1270 1302 1309 1322 1323 1332 1346 1349 1370 1371 1409 1423 1430 1431 1439 1458 1466 2430 2895 2909 2939 2949 2961 2967 2969 2985 2992 2999 3005 3023 3025 3063 3117 3121 3151", "to_the_nearest_spectators_Å": ["H21–O(l) 2.47", "H10–O(l) 2.74", "H28–O(l) 2.76"], "structure_Å": "Ir1 0.00 0.00 3.85; C2 -0.55 -3.34 4.32; H3 -0.11 -3.59 3.35; H4 0.22 -3.44 5.10; H5 -1.34 -4.08 4.54; C6 -1.13 -1.96 4.30; C7 -1.79 -1.34 3.20; H8 -1.89 -1.79 2.21; C9 -2.27 -0.05 3.57; H10 -2.82 0.63 2.93; C11 -1.91 0.17 4.94; H12 -2.16 1.04 5.54; C13 -1.18 -1.00 5.38; H14 -0.77 -1.16 6.38; C15 1.32 0.88 5.28; H16 0.87 0.75 6.27; C17 1.93 -0.30 4.72; H18 1.93 -1.21 5.33; C19 3.05 -0.22 3.72; H20 4.01 0.02 4.22; H21 3.19 -1.22 3.26; C22 2.77 0.80 2.61; H23 3.46 0.47 1.77; H24 3.12 1.81 2.85; C25 1.30 0.84 2.16; H26 0.89 -0.57 2.20; C27 0.45 1.80 2.87; H28 -0.43 2.14 2.31; C29 1.02 2.89 3.77; H30 0.17 3.49 4.12; H31 1.65 3.58 3.18; C32 1.77 2.30 4.97; H33 1.59 2.93 5.86; H34 2.86 2.32 4.82; O35 0.96 -1.81 1.51; Ir(s) 3.79 0.76 -0.15; Ir(s) 1.07 0.81 0.00; Ir(s) -0.27 -1.63 -0.11; Ir(s) 2.35 -1.56 -0.01; O(l) 3.81 -2.38 1.17; O(l) -4.28 2.25 1.26; O(l) -0.29 4.69 1.24"}}, "notes": ["Some of the clean face's values are from a cell of another width."], "doubts": ["Some of these results are doubtful; see the notes after them."], "notes_on_the_results": {"doubts": ["Ir(cyclo[CCH2CH2CHCHCH2CH2CH])(MeCp)* has a ring that lies on the surface, and holds its Ir by only one carbon, so it's well on the way to splitting.", "Ir(cyclo[CCH2CH2CHCHCH2CH2CH])(MeCp)* on the clean face has a ring that lies on the slab, and holds its Ir by only one carbon, so it's well on the way to splitting."]}, "run_times": ["a search for a fragment's layers with the learned potential PET-MAD (179 atoms): 2,130 s on 16 vCPUs (AMD EPYC).", "anneals by molecular dynamics, and relaxations with a learned potential, and not DFT (158 atoms): 141 s on one shared H100.", "relaxations with a learned potential, and not DFT (158 atoms): 1 s on one shared H100.", "rev-vdW-DF2 relaxation of a slab in our DFT code, 4 runs (158 atoms): 162 to 243 s each on 16 vCPUs (AMD EPYC).", "a run of our DFT code that needed more memory, 3 runs (158 to 193 atoms): 204 to 646 s each on 16 vCPUs (AMD EPYC, Intel Xeon).", "rev-vdW-DF2 single point on a slab in our DFT code, with a search for lower electronic states, 3 runs (158 to 193 atoms): 683 to 816 s each on 32 vCPUs (AMD EPYC).", "a search for a fragment's poses with the learned potential PET-MAD (184 atoms): 1,918 s on 16 vCPUs (AMD EPYC).", "a search for a step's saddles with the learned potential PET-MAD, 2 runs (185 to 193 atoms): 3,590 to 5,228 s each on 16 vCPUs (AMD EPYC).", "a search for a fragment's poses among spectators with the learned potential PET-MAD (192 atoms): 1,079 s on 16 vCPUs (Intel Xeon).", "rev-vdW-DF2 search for a saddle and its ends in our DFT code, with the learned potential PET-MAD choosing the steps (193 atoms): 4,101 s on 16 vCPUs (AMD EPYC).", "r²SCAN+rVV10 single point on a slab in our DFT code, with a search for lower electronic states, 2 runs (158 to 193 atoms): 733 to 1,234 s each on 16 vCPUs (AMD EPYC).", "optB88-vdW single point on a slab in our DFT code, with a search for lower electronic states, 2 runs (158 to 193 atoms): 217 to 556 s each on 16 vCPUs (AMD EPYC, Intel Xeon).", "RPBE single point on a slab in our DFT code, with a search for lower electronic states, 2 runs (158 to 193 atoms): 166 to 280 s each on 16 vCPUs (AMD EPYC).", "rev-vdW-DF2 single point on a slab in our DFT code, with a search for lower electronic states (158 atoms): 92 s on 16 vCPUs (AMD EPYC).", "rev-vdW-DF2 force constants of an adsorbate by finite differences in our DFT code, 6 runs (193 atoms): 2,283 to 7,803 s each on 16 vCPUs (AMD EPYC, Intel Xeon)."]}